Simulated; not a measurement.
{"material": "amorphous Ge₁₈Se₇₀Te₁₂", "family": "infrared chalcogenide glasses", "design": {"base": "Se", "second": "Te", "second_percent": 12, "third": "Ge", "third_percent": 18, "fourth": null, "fourth_percent": 0}, "nominal_atomic_percent": {"Ge": 18.0, "Se": 70.0, "Te": 12.0}, "method": "One cell of this glass, which learned potentials quenched from the melt and DFT then relaxed. One cell's values scatter about the glass's. The melts were cooled under a load, which was chosen to bring six trial glasses near their measured densities. So fast a quench leaves more disorder than a real glass has, and the composition may really crystallise or unmix. VASP then calculated the cells in r²SCAN+rVV10 at one k-point, without spin. A cell counts as relaxed if no force is over 0.15 eV/Å. A learned potential proposes how the ions follow a strain or a field, and directions in which it slides are pinned. That can leave one cell's modulus a fifth too high. The moduli are Voigt's averages, an upper bound. Neighbours are counted within 0.4 Å of the sum of their covalent radii but not across four-membered rings, and their means are over the atoms. The mean bond length averages each kind of bond's median. The formation energy is from the elements' crystals and molecules, whose runs had their own cutoff and k-meshes, with no correction. The electrons' responses are plain r²SCAN's. The spectrum is of independent electrons on a finer mesh, with the empty bands raised by HSE06's shift. Tauc's line is fitted where α is 100,000 to 400,000 per cm. The index is at 1550 nm, from that spectrum alone. The index leaves out the defects' absorption, below the Tauc gap or under 0.25 eV in r²SCAN. A nearly gapless cell's index can be a fifth from the others'.", "check_against_measurements": {"summary": "Against measurements on chalcogenide films and glasses, this method's mean error, and its root-mean-square error in a change, were: density 3% low and 4% (32 cases, and 1 with no value); Young's modulus 14% low and 20% (32 cases); index 7% high and 11% (18 cases); dielectric constant κ 4% high and 24% (8 cases, and 2 with no value); Tauc gap 22% low and 29% (27 cases). Over amorphous materials of all sorts, they were 1% high and 2% for 50 bond lengths, and 1% high and 13% for 53 coordination numbers. Between like materials the Tauc gap did no better than predicting no change. There were too few cases to judge dielectric constant κ. No formation energy or thermal conductivity was compared.", "properties": {"density": {"bar": "met", "least_change_taken_as_resolved": "10%"}, "Young's modulus": {"bar": "missed, with an error in a change of 20%, against a bar of 13% and 44% for predicting no change", "least_change_taken_as_resolved": "22%"}, "refractive index": {"bar": "missed, with an error in a change of 11%, against a bar of 3.5% and 22% for predicting no change", "least_change_taken_as_resolved": "13%"}, "mean bond length": {"bar": "missed, with an error in a change of 2.7% among films, against a bar of 2% and 22% for predicting no change", "least_change_taken_as_resolved": "4%"}, "mean coordination number": {"bar": "missed, with an error in a change of 13% (15% among films), against a bar of 10% and 69% for predicting no change", "least_change_taken_as_resolved": "17%"}}, "failed": {"Tauc gap, between like materials": "an error in a change of 29%, against a bar of 9% and 24% for predicting no change"}}, "atoms_in_the_cell": {"Ge": 18, "Se": 70, "Te": 12}, "density_g_per_cm3": 4.462, "youngs_modulus_gpa": 12.52, "mean_coordination": 2.36, "mean_bond_length_angstrom": 2.416, "formation_energy_ev_per_atom": -0.084, "static_dielectric_constant": 9.395, "refractive_index": 2.691, "tauc_gap_ev": 1.462, "bulk_modulus_gpa": 11.366, "shear_modulus_gpa": 4.755, "electronic_dielectric_constant": 6.965, "hse06_gap_between_levels_at_gamma_ev": 1.734, "failures": [], "structure_from_the_learned_potential": {"cubic_cell_side_angstrom": 14.531, "positions_angstrom": {"Ge": [[6.445, 0.892, 4.844], [3.561, 6.346, 14.149], [9.117, 7.742, 7.935], [7.636, 12.783, 2.77], [2.078, 14.172, 0.194], [5.361, 0.567, 1.362], [2.257, 4.872, 11.858], [13.922, 13.873, 12.572], [5.262, 3.262, 10.444], [3.867, 13.561, 7.039], [7.79, 1.796, 8.255], [7.582, 4.98, 9.911], [10.907, 6.967, 12.73], [12.227, 9.127, 6.993], [13.254, 4.987, 12.278], [1.069, 4.768, 5.29], [12.736, 11.042, 3.75], [10.913, 14.338, 11.032]], "Se": [[2.851, 14.098, 12.473], [4.291, 5.055, 2.674], [7.969, 13.599, 4.977], [2.469, 0.09, 8.641], [8.027, 10.441, 3.022], [2.737, 11.551, 6.416], [3.081, 2.764, 11.141], [8.935, 13.348, 10.144], [5.254, 8.764, 9.525], [10.62, 9.247, 11.978], [5.86, 12.577, 7.894], [2.434, 11.927, 0.827], [11.655, 11.429, 1.651], [8.323, 7.197, 10.141], [8.947, 10.078, 7.536], [9.115, 13.816, 1.165], [9.0, 6.118, 13.836], [12.971, 6.722, 13.894], [7.786, 13.57, 13.805], [11.447, 2.236, 13.935], [7.318, 2.674, 6.116], [11.262, 5.339, 11.05], [14.53, 9.163, 7.61], [6.843, 4.122, 12.006], [2.037, 11.994, 3.151], [13.234, 0.076, 4.082], [11.142, 10.82, 8.277], [5.97, 1.147, 9.631], [1.202, 7.031, 4.484], [13.68, 3.007, 13.533], [9.228, 3.519, 9.028], [12.443, 9.489, 0.611], [8.039, 6.386, 6.334], [5.078, 12.341, 10.094], [5.542, 4.858, 8.725], [0.505, 12.359, 6.403], [13.678, 5.307, 6.608], [3.813, 6.634, 11.808], [14.282, 0.07, 0.268], [3.715, 10.442, 10.092], [11.202, 2.093, 6.559], [5.409, 5.24, 0.599], [14.219, 10.29, 13.762], [0.322, 5.297, 10.554], [13.847, 1.148, 10.98], [11.779, 9.044, 4.657], [4.527, 8.203, 7.342], [6.684, 9.175, 12.444], [10.339, 1.976, 11.925], [1.242, 12.463, 11.952], [12.022, 12.853, 5.142], [5.46, 6.416, 4.111], [11.408, 7.136, 7.976], [11.827, 12.785, 12.579], [5.212, 10.559, 13.577], [4.894, 9.365, 1.057], [1.685, 4.862, 14.17], [3.123, 1.362, 1.418], [9.202, 5.191, 2.79], [6.623, 1.999, 2.76], [2.824, 8.293, 0.729], [0.484, 10.284, 3.498], [0.259, 6.66, 2.305], [4.119, 0.5, 5.179], [5.399, 12.849, 2.049], [12.631, 14.479, 9.338], [0.625, 3.223, 3.559], [2.927, 4.287, 6.648], [6.332, 0.902, 13.733], [9.151, 14.359, 8.041]], "Te": [[8.849, 9.93, 13.663], [6.4, 10.111, 4.979], [13.219, 4.705, 2.769], [2.476, 6.656, 7.632], [13.163, 3.192, 7.875], [0.753, 0.36, 6.753], [9.065, 7.502, 1.415], [10.202, 5.717, 4.998], [4.211, 8.697, 4.116], [14.05, 9.192, 11.422], [11.454, 1.906, 4.076], [14.212, 11.115, 9.245]]}}, "structure_relaxed_by_dft": {"cubic_cell_side_angstrom": 14.602, "positions_angstrom": {"Ge": [[6.461, 0.871, 4.917], [3.594, 6.428, 14.221], [9.113, 7.84, 7.97], [7.629, 12.843, 2.764], [2.077, 14.239, 0.179], [5.3, 0.579, 1.431], [2.27, 4.952, 11.911], [14.063, 13.853, 12.569], [5.275, 3.294, 10.437], [3.956, 13.605, 7.128], [7.859, 1.805, 8.337], [7.617, 5.034, 9.916], [10.891, 6.969, 12.825], [12.227, 9.228, 7.007], [13.284, 5.027, 12.385], [1.085, 4.891, 5.4], [12.802, 11.081, 3.71], [10.974, 14.305, 11.093]], "Se": [[2.869, 14.224, 12.53], [4.252, 5.075, 2.636], [7.991, 13.648, 4.972], [2.567, 0.039, 8.767], [8.01, 10.488, 2.941], [2.754, 11.634, 6.504], [3.062, 2.852, 11.089], [8.995, 13.341, 10.148], [5.418, 8.861, 9.619], [10.64, 9.228, 11.99], [5.95, 12.59, 7.942], [2.426, 11.968, 0.8], [11.769, 11.486, 1.595], [8.363, 7.248, 10.196], [8.949, 10.161, 7.489], [9.093, 13.893, 1.153], [8.916, 6.226, 13.903], [12.876, 6.635, 14.103], [7.712, 13.69, 13.889], [11.581, 2.243, 13.979], [7.434, 2.634, 6.161], [11.308, 5.362, 11.118], [14.524, 9.24, 7.676], [6.846, 4.169, 12.005], [2.061, 12.027, 3.123], [13.379, 0.037, 4.133], [11.137, 10.922, 8.288], [6.008, 1.152, 9.675], [1.13, 7.105, 4.445], [13.772, 2.974, 13.506], [9.285, 3.559, 9.081], [12.552, 9.54, 0.542], [7.984, 6.429, 6.445], [5.173, 12.402, 10.162], [5.601, 4.864, 8.695], [0.526, 12.473, 6.449], [13.709, 5.409, 6.636], [3.837, 6.717, 11.862], [14.34, 0.017, 0.211], [3.826, 10.493, 10.203], [11.197, 2.322, 6.432], [5.453, 5.333, 0.613], [14.4, 10.169, 13.759], [0.294, 5.414, 10.676], [13.972, 1.04, 10.943], [11.816, 9.108, 4.651], [4.571, 8.293, 7.435], [6.614, 9.106, 12.496], [10.455, 1.89, 11.977], [1.373, 12.478, 12.038], [12.131, 12.872, 5.139], [5.359, 6.354, 4.19], [11.392, 7.224, 8.003], [11.969, 12.729, 12.579], [5.306, 10.569, 13.716], [4.939, 9.392, 1.181], [1.744, 4.896, 14.236], [3.047, 1.345, 1.491], [9.249, 5.214, 2.866], [6.559, 2.008, 2.836], [2.857, 8.394, 0.721], [0.474, 10.335, 3.502], [0.344, 6.558, 2.277], [4.143, 0.504, 5.274], [5.378, 12.914, 2.055], [12.631, 14.52, 9.36], [0.739, 3.23, 3.746], [2.912, 4.45, 6.842], [6.297, 0.985, 13.898], [9.252, 14.459, 8.103]], "Te": [[8.823, 10.057, 13.523], [6.503, 10.066, 4.972], [13.38, 4.582, 2.791], [2.512, 6.819, 7.817], [13.203, 3.201, 7.754], [0.874, 0.381, 6.908], [9.146, 7.474, 1.471], [10.158, 5.841, 5.096], [4.266, 8.718, 4.149], [14.16, 9.22, 11.396], [11.614, 1.847, 3.979], [14.146, 11.219, 9.243]]}}, "run_times": ["melt and quench on a learned NEP in LAMMPS, and an anneal on PET-MAD-S 1.6, 6 runs (100 atoms): 1,095 to 1,138 s each on 4 vCPUs (AMD EPYC).", "r²SCAN+rVV10 relaxation in VASP, 6 runs (100 atoms): 362 to 1,221 s each on 16 vCPUs (AMD EPYC, Intel Xeon).", "r²SCAN response to a field in VASP, 4 runs (100 atoms): 972 to 2,777 s each on 16 vCPUs (AMD EPYC, Intel Xeon).", "r²SCAN+rVV10 force constants in VASP, 4 runs (100 atoms): 678 to 1,059 s each on 16 vCPUs (AMD EPYC, Intel Xeon).", "r²SCAN+rVV10 elastic constants in VASP, 6 runs (100 atoms): 662 to 1,187 s each on 16 vCPUs (AMD EPYC, Intel Xeon).", "HSE06 levels in VASP, 4 runs (100 atoms): 147 to 259 s each on 16 vCPUs (AMD EPYC, Intel Xeon).", "r²SCAN optical spectrum in VASP, 4 runs (100 atoms): 404 to 726 s each on 16 vCPUs (AMD EPYC, Intel Xeon)."]}